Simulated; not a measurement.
{"material": "TiCr2", "space_group": "Fd-3m (227)", "method": "Plane-wave PAW DFT in our DFT code, on a perfect, fully ordered crystal, which may really be disordered, or stable only at another pressure or temperature. The main method, r²SCAN, relaxed it at 0 K within its space group, and searched its primitive cell for a lower electronic or magnetic state. Its Fermi surface is in r²SCAN, PBEsol, LAK (the meta-GGA of Lebeda, Aschebrock and Kümmel) and HSE06, all from that structure and any moments, with no further search. Spin–orbit coupling is left out unless it's named. The interpolated bands were cut into sheets at a row of energies, for a thermal mean at 295 K, and Chambers's formula was summed over the electrons' semiclassical orbits on them, without magnetic breakdown. Except in any section on phonons, the scattering isn't calculated. Every state is assumed to have either the same mean free path λ or the same relaxation time, whose size then cancels from the weak-field Hall coefficient.", "definitions": "The Hall tensor R is that of E = (R B) × J, and is negative for electrons. Its mean is a third of its trace. The Hall density is 1/|eR|, from that mean, and counts the carriers only for a single round pocket. ρλ is the resistivity times an equal path, and its mean is that of the mean conductivity. The Hall mobility is the size of the mean R over the mean resistivity, so in an anisotropic metal it mixes directions. It's left out where the anisotropy is extreme, or puts it above the mobility for every choice of axes. The ballistic conductance is per area of the named plane. x lies along a, y in the plane of a and b, and z at right angles to both.", "tests": "Our tests, as shares of a Hall tensor's largest component (or of 0.5e-10 m³/C, if that is more), for assumed scattering: in the main method, finer meshes and sheets moved about 4,000 metals' tensors at 0 K by a median 0.3%, about one in 100 by over 10%, and the worst by 56%. Our own sum over the triangles stands in for the orbits where the usual sheets failed, where ρλ differs over tenfold between directions, or where the tensors at 0 and 295 K lie very far apart. In PBEsol, VASP with BoltzTraP2 repeated 131 cells of up to 8 atoms within a median 2.5% for equal paths and 5% for equal times, though a tenth were over about 20% off, and the worst 73%. The finer settings moved the mean transverse magnetoresistance at 100 T nm by a median 0.3% of itself and up to 20%, where it's over 0.001%. HSE06's k-mesh is twice as coarse as the others', and neither it nor the phonons' meshes were tested.", "lab_check": "Our Hall coefficients missed their lab check, which was fixed beforehand for equal paths. In 15 nonmagnetic compounds at room temperature, two of them silicides and none an aluminide, the main method's differed from the measured ones by a median 59%, with one sign wrong, and 5 of 14 elements' signs were wrong too. For equal times the compounds' differed by 57%, with no sign wrong. With the phonons' own scattering they differed by 39%, with no sign wrong, in the 14 that gave a value. Most of the measurements are of films or were read off figures, and three doubtful ones were left out. Other studies of three of our worst misses, which we looked for only afterwards, differ from those used by up to tenfold and lie nearer to ours, so these figures may overstate our errors up to twofold.", "doubts": ["Some of these results are doubtful; see the notes after them."], "with_the_phonons'_scattering": {"method": "The linearised Boltzmann equation was solved at 295 K, at each functional's own 0 K lattice and without spin–orbit coupling, with harmonic phonons and their couplings from density-functional perturbation theory. It leaves out thermal expansion, anharmonicity, defects and all other scattering. The mean free path is ρλ over the resistivity, averaged over three axes.", "by_method": {"r²SCAN": {"Hall_coefficient_1e-10_m3_C": 1.1, "resistivity_uohm_cm": 14.0, "mean_free_path_nm": 9.43, "Hall_mobility_cm2_V_s": 7.9, "cell_lengths_A": [6.822, 6.822, 6.822]}}, "the_resistivity's_lab_check": "This method missed its lab check. At room temperature the main method differed from the measured phonon-limited resistivities of 10 compounds by a factor of 1.6 on average (7 too low). Studies of one compound can differ by 70%. It differed from 16 less certain values, most of which include defects' resistance, by a factor of 1.9 on average (15 too low)."}, "Hall_coefficient_at_295_K_for_assumed_scattering_1e-10_m3_C": {"r²SCAN": {"equal_mean_free_paths": -1.51, "equal_relaxation_times": 0.669}, "PBEsol": {"equal_mean_free_paths": -0.899, "equal_relaxation_times": 0.815}, "LAK": {"equal_mean_free_paths": -2.34, "equal_relaxation_times": 0.556}, "HSE06": {"equal_mean_free_paths": -2.15, "equal_relaxation_times": 0.175}}, "its_mean_for_equal_paths": {"sign": "All 4 methods with a value have it negative, though they share that assumption.", "range_across_methods_1e-10_m3_C": 1.44, "as_percent_of_their_mean_size": 84.0, "equal_times_give_the_opposite_sign_in": ["r²SCAN", "PBEsol", "LAK", "HSE06"]}, "by_band_in_r²SCAN_for_equal_paths": {"about": "The bands near the Fermi level, upwards in energy, but for those with next to no part. Two that a screw axis sticks together on a face of the zone count as one.", "bands": [{"percent_of_the_conductivity": 0.7, "part_of_the_mean_Hall_coefficient_1e-10_m3_C": 0.15}, {"percent_of_the_conductivity": 1.2, "part_of_the_mean_Hall_coefficient_1e-10_m3_C": 0.196}, {"percent_of_the_conductivity": 1.4, "part_of_the_mean_Hall_coefficient_1e-10_m3_C": 0.209}, {"percent_of_the_conductivity": 33.2, "part_of_the_mean_Hall_coefficient_1e-10_m3_C": 1.21}, {"percent_of_the_conductivity": 42.4, "part_of_the_mean_Hall_coefficient_1e-10_m3_C": -1.14}, {"percent_of_the_conductivity": 21.0, "part_of_the_mean_Hall_coefficient_1e-10_m3_C": -2.13}]}, "magnetoresistance": {"about": "The rise of the resistivity in a field, in % and to no finer than 0.001, for equal paths. It depends only on the field times the path. A mean is over fields and currents along x, y and z. These values have no lab check.", "transverse_mean": {"r²SCAN": {"100 T nm": 0.6, "1000 T nm": 23.0}, "PBEsol": {"100 T nm": 0.62, "1000 T nm": 24.0}, "LAK": {"100 T nm": 0.56, "1000 T nm": 22.0}, "HSE06": {"100 T nm": 0.46, "1000 T nm": 21.0}}, "longitudinal_mean": {"r²SCAN": {"100 T nm": 0.091, "1000 T nm": 3.6}, "PBEsol": {"100 T nm": 0.097, "1000 T nm": 3.9}, "LAK": {"100 T nm": 0.087, "1000 T nm": 3.5}, "HSE06": {"100 T nm": 0.087, "1000 T nm": 3.3}}}, "Fermi_surface": {"r²SCAN": {"rho_lambda_1e-16_ohm_m2": 13.2, "mean_speed_1e5_m_s": 4.72, "ballistic_conductance_1e15_S_m2": {"(001)": 0.557, "(110)": 0.569, "(111)": 0.567}}, "PBEsol": {"rho_lambda_1e-16_ohm_m2": 12.4, "mean_speed_1e5_m_s": 4.37, "ballistic_conductance_1e15_S_m2": {"(001)": 0.595, "(110)": 0.604, "(111)": 0.599}}, "LAK": {"rho_lambda_1e-16_ohm_m2": 14.0, "mean_speed_1e5_m_s": 4.89, "ballistic_conductance_1e15_S_m2": {"(001)": 0.523, "(110)": 0.537, "(111)": 0.538}}, "HSE06": {"rho_lambda_1e-16_ohm_m2": 13.6, "mean_speed_1e5_m_s": 6.13, "ballistic_conductance_1e15_S_m2": {"(001)": 0.538, "(110)": 0.555, "(111)": 0.558}}}, "at_0_K": {"Hall_coefficient_1e-10_m3_C": {"r²SCAN": {"equal_mean_free_paths": -1.48, "equal_relaxation_times": 0.617}}, "largest_change_of_a_component_with_finer_meshes_and_sheets_in_r²SCAN": {"equal_mean_free_paths": {"1e-10_m3_C": 0.003, "percent_of_the_largest_component": 0.2}, "equal_relaxation_times": {"1e-10_m3_C": 0.002, "percent_of_the_largest_component": 0.3}}}, "copper_calculated_likewise": {"Hall_coefficient_at_295_K_1e-10_m3_C": {"with_the_phonons'_scattering": {"r²SCAN": -0.399, "PBEsol": -0.389, "RPBE": -0.477}, "equal_mean_free_paths": {"r²SCAN": -0.357, "PBEsol": -0.358, "LAK": -0.35, "HSE06": -0.375}, "equal_relaxation_times": {"r²SCAN": -0.452, "PBEsol": -0.453, "LAK": -0.444, "HSE06": -0.472}}, "transverse_magnetoresistance_at_100_T_nm_percent": {"r²SCAN": 0.027, "PBEsol": 0.027, "LAK": 0.027, "HSE06": 0.028}}, "structure_in_r²SCAN": {"conventional_cell": {"lengths_A": [6.8222, 6.8222, 6.8222], "angles_deg": [90.0, 90.0, 90.0]}, "primitive_vectors_A": [[0.0, 3.4111, 3.4111], [3.4111, 0.0, 3.4111], [3.4111, 3.4111, 0.0]], "fractional_sites": [["Ti", 0.75, 0.75, 0.75], ["Ti", 0.5, 0.5, 0.5], ["Cr", 0.125, 0.125, 0.125], ["Cr", 0.125, 0.125, 0.625], ["Cr", 0.125, 0.625, 0.125], ["Cr", 0.625, 0.125, 0.125]]}, "notes_on_the_results": {"doubts": ["In HSE06 the program warned of a possible lower state, with a gap or unpaired spins, though true metals can get that warning too. None was searched for.", "The mean Hall coefficient's sign depends on the scattering: r²SCAN's for equal paths is the opposite of that for equal times and the phonons' own scattering in r²SCAN, and so may be wrong."]}, "run_times": ["r²SCAN relaxation of the crystal, with a search for lower electronic states, in our DFT code (6 atoms): 161 s on 32 vCPUs (Intel Xeon).", "r²SCAN Fermi sheets at 295 K, with their orbits in a magnetic field, in our DFT code (6 atoms): 140 s on 16 vCPUs (AMD EPYC 9755).", "r²SCAN Fermi sheets at 0 K, with their orbits in a magnetic field, in our DFT code, 2 runs (6 atoms): 11 to 34 s each on 16 vCPUs (AMD EPYC, Intel Xeon).", "PBEsol Fermi sheets at 295 K, with their orbits in a magnetic field, in our DFT code (6 atoms): 52 s on 16 vCPUs (AMD EPYC 9755).", "LAK Fermi sheets at 295 K, with their orbits in a magnetic field, in our DFT code (6 atoms): 41 s on 16 vCPUs (AMD EPYC).", "HSE06 Fermi sheets at 295 K, with their orbits in a magnetic field, in our DFT code (6 atoms): 90 s on 16 vCPUs (Intel Xeon).", "r²SCAN phonons and their Hall coefficient, in our DFT code (6 atoms): 1,578 s on 32 vCPUs (Intel Xeon)."]}